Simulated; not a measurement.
{"material": "amorphous SiO₂/largely crystalline HfO₂ with an oxide layer of 75% V and 25% Sc", "family": "dipole layers between amorphous silica and largely crystalline hafnia", "design": {"dopant": "V", "codopant": "Sc", "share": 25}, "added_cations_1e14_per_cm2": {"Sc": 1.81, "V": 5.44}, "method": "Learned potentials made this structure. NEP89 quenched the two films, and PET-MAD relaxed them, and then, with every mass set to 25 u, melted the middle of the stack at 5000 K, held it at 3200 K for 4.5 ps, cooled it to 1400 K in 9 ps and then to 100 K, and relaxed it. r²SCAN at 500 eV (PAW, Γ point, dipole correction) then relaxed it for up to 12 steps, towards 0.12 eV/Å. Atoms tagged 0 stayed where the potentials put them, and those tagged 2 moved as one body. The undoped stacks' and crystalline oxides' values were calculated beforehand in the DFT code, with the same PAW files. A threshold shift is the vacuum step of a blank, which is the same stack with a layer of HfO₂, less this stack's.", "check_against_measurements": "This method missed its check: for six elements, differences between mean shifts were 0.32 V off, where 0.25 was allowed and predicting no change gives 0.44. That supports a large change's direction, and not its size. The other quantities are unchecked. Measured with Sc alone, in other stacks: −0.05 V for a whole film of its oxide, with fixed charge taken out (Adachi et al., ECS Transactions 11(4), 157, 2007). No measured shift was compared for V.", "limits": "There is no silicon channel, gate metal or fixed charge, and the layer was put at the interface by hand. The potentials have no explicit long-range electrostatics. PET-MAD's energies favour large dipoles more than r²SCAN's do, so it probably exaggerates differences between layers. The slab's free faces can set its gap. The melt's height is fixed by an assumed volume for each oxide, which the added thickness mostly repeats.", "note": "This is one small glass. Its step scatters from glass to glass by 0.6 to 1.2 V, depending on the layer, so only the mean of many is a prediction. A state's shares are as the DFT code divides it among the atoms, and another division would give other shares.", "zero_of_the_shifts": "The blank only adds HfO₂ to HfO₂, which should shift nothing, yet its vacuum step lies 0.26 ± 0.05 V from that of the stack with no layer, for an unknown cause. So the zero of these shifts is unsure by about that much, and those from the blank were mostly more negative than the measured ones. This layer's mean shift is negative from the blank and positive from the stack with no layer, so the calculation doesn't show which way it moves a threshold.", "threshold_shift_of_all_cells_V": {"mean": -0.127, "standard_error": 0.072, "cells": 121, "mean_from_the_stack_with_no_layer": 0.141}, "r2SCAN": {"vacuum_step_hafnia_less_silica_eV": -1.58, "slab_gap_eV": 2.402, "highest_filled_state_shares": {"Si": 0.01, "O": 0.94, "Hf": 0.01, "V": 0.01, "Sc": 0.03}, "lowest_empty_state_shares": {"Si": 0.0, "O": 0.25, "Hf": 0.03, "V": 0.71, "Sc": 0.0}, "threshold_shift_V": -0.442, "largest_force_left_eV_per_angstrom": 0.061, "dopants": {"Sc": {"effective_coordination_number": 4.55, "oxygen_bond_angstrom": 2.064, "share_of_its_oxygens_on_Si": 0.27, "share_of_its_oxygens_on_Hf": 0.64}, "V": {"effective_coordination_number": 3.83, "oxygen_bond_angstrom": 1.716, "share_of_its_oxygens_on_Si": 0.27, "share_of_its_oxygens_on_Hf": 0.41}}, "Si_O_Si_bridges": 41, "oxygens_on_one_Si": 14, "O_O_bonds": 0}, "structure_from_the_learned_potentials": {"cell_angstrom": [10.5, 10.5, 30.0], "elements": "Si O Si O Si O Si Si O O O Si O Si O O O Si O O O O Si O Si O O O O Si O O O O O O Si Si Si Si Si O O O O O Si O O O O O O O O O Si O O O Si Si O O O Si O Si O O Si Si O O Hf Hf O O Hf O Hf O O O O Hf Hf O Hf O Hf O O Hf O O O O O Hf O Hf O O O O Hf O O O O Hf O O Hf O O Hf Hf O O Hf O Hf Hf O Hf O O O Hf O O O Hf O O O O O O Hf Hf O V V O Sc O O O O O Sc O O V O O O O V O O O V V O O O", "tags": "01010000111111011111110110011001001011101000011110000010000101001101001012122112212112211222111221112121111122121111221112221212122122122212122211111111111111111111111111", "positions_angstrom": [[3.743, 9.258, 7.455], [2.743, 3.011, 13.568], [0.996, 9.025, 6.613], [3.454, 2.215, 11.112], [5.669, 6.847, 7.621], [3.729, 0.395, 7.668], [1.188, 6.043, 6.294], [9.689, 3.949, 6.062], [8.621, 8.634, 13.832], [0.127, 9.84, 13.05], [7.144, 3.285, 12.724], [8.74, 1.377, 9.566], [1.67, 7.056, 9.99], [1.863, 5.537, 10.522], [6.398, 7.084, 9.046], [2.272, 10.112, 18.633], [3.279, 0.452, 13.081], [4.142, 7.206, 17.346], [0.481, 4.739, 10.078], [9.444, 0.421, 10.728], [8.677, 6.876, 19.017], [2.622, 5.662, 14.424], [3.985, 4.706, 6.415], [10.284, 4.638, 16.906], [2.176, 4.102, 14.661], [5.349, 4.508, 5.49], [6.988, 3.467, 7.323], [8.313, 2.736, 10.389], [1.157, 1.408, 11.904], [10.188, 5.199, 8.728], [9.614, 4.097, 7.69], [6.095, 9.117, 13.248], [8.946, 6.193, 9.013], [3.477, 3.138, 6.654], [1.887, 5.843, 12.104], [4.702, 2.614, 8.735], [2.627, 1.83, 12.442], [10.233, 8.73, 14.201], [4.175, 3.292, 10.142], [4.295, 1.884, 7.351], [7.168, 3.651, 11.123], [2.595, 9.152, 6.306], [4.532, 5.652, 7.666], [8.241, 4.316, 5.357], [0.747, 9.041, 8.224], [3.149, 4.595, 10.078], [2.013, 6.77, 13.427], [7.734, 7.631, 11.155], [4.645, 10.01, 15.274], [8.18, 1.117, 6.319], [0.695, 7.567, 5.947], [9.844, 1.242, 8.328], [0.072, 10.287, 6.125], [0.232, 5.026, 5.476], [6.569, 6.354, 13.608], [2.716, 5.594, 5.89], [6.854, 4.629, 6.172], [5.634, 1.477, 6.538], [7.288, 1.22, 8.73], [5.606, 3.594, 10.783], [9.772, 1.103, 6.677], [9.806, 4.011, 15.518], [5.046, 8.304, 7.118], [3.22, 8.6, 8.848], [7.514, 5.172, 10.798], [7.654, 6.537, 9.951], [6.85, 6.189, 6.682], [1.71, 8.571, 9.468], [0.929, 5.877, 7.905], [10.278, 2.436, 5.878], [0.324, 0.046, 11.577], [7.044, 1.832, 7.234], [10.194, 8.96, 15.851], [3.026, 3.009, 22.63], [6.912, 5.813, 15.554], [1.777, 6.501, 24.216], [5.881, 4.756, 24.64], [1.963, 9.982, 15.224], [5.594, 9.582, 19.831], [0.631, 4.752, 24.643], [1.778, 3.003, 24.216], [1.617, 1.365, 20.479], [8.276, 3.003, 22.631], [4.621, 8.008, 18.726], [3.515, 1.627, 16.718], [9.689, 8.251, 23.112], [7.028, 3.004, 24.217], [0.789, 6.881, 17.996], [3.118, 1.597, 18.786], [0.633, 8.252, 24.637], [4.44, 8.255, 23.112], [5.555, 10.005, 22.827], [6.849, 4.281, 16.742], [1.622, 4.842, 17.722], [2.99, 8.103, 13.45], [0.633, 1.254, 24.639], [8.275, 6.506, 22.63], [9.482, 1.256, 20.992], [9.962, 9.331, 18.66], [8.603, 9.744, 20.292], [3.074, 4.757, 24.589], [7.587, 6.304, 20.586], [0.303, 6.5, 22.827], [7.289, 9.443, 15.965], [6.974, 8.278, 20.772], [4.229, 8.443, 21.039], [8.609, 8.455, 17.365], [9.692, 8.204, 21.066], [0.306, 3.004, 22.826], [3.024, 10.003, 22.629], [8.535, 4.532, 14.603], [9.69, 4.752, 23.113], [9.454, 5.086, 20.925], [9.076, 2.854, 19.114], [0.371, 2.95, 20.082], [9.066, 2.527, 15.777], [8.325, 1.257, 24.588], [1.776, 10.002, 24.214], [2.296, 9.923, 20.646], [6.947, 0.613, 20.531], [4.303, 5.018, 20.958], [9.69, 1.254, 23.113], [5.882, 1.254, 24.642], [7.026, 6.504, 24.215], [7.736, 2.474, 20.608], [3.075, 8.254, 24.587], [3.494, 6.749, 20.206], [3.074, 1.255, 24.582], [5.308, 6.717, 16.381], [8.322, 4.755, 24.585], [4.44, 4.755, 23.113], [1.785, 7.847, 20.382], [8.325, 8.254, 24.589], [8.274, 10.005, 22.631], [0.07, 6.691, 19.87], [5.554, 3.004, 22.828], [3.025, 6.504, 22.63], [5.883, 8.256, 24.639], [6.802, 4.365, 20.963], [0.301, 10.003, 22.827], [1.249, 4.931, 19.824], [4.442, 1.254, 23.111], [7.028, 10.004, 24.218], [5.554, 6.506, 22.825], [7.344, 9.7, 14.311], [3.218, 9.674, 14.269], [5.995, 5.772, 19.122], [1.307, 8.827, 17.302], [4.037, 3.364, 19.056], [5.064, 7.175, 11.603], [8.307, 6.868, 16.28], [4.984, 0.237, 18.184], [6.447, 2.844, 19.086], [7.657, 2.747, 17.36], [2.57, 3.975, 16.21], [9.537, 2.402, 13.052], [4.917, 0.728, 16.553], [2.975, 8.025, 16.618], [3.346, 6.007, 18.243], [1.275, 9.555, 10.687], [7.666, 0.846, 14.014], [5.444, 4.278, 19.665], [6.266, 1.661, 16.275], [0.557, 7.366, 13.886], [7.374, 9.46, 18.632], [6.389, 7.524, 12.382], [8.263, 2.619, 13.907], [1.425, 2.816, 18.412], [0.57, 3.97, 14.513], [4.049, 0.512, 20.469]]}, "structure_after_r2SCAN": {"cell_angstrom": [10.5, 10.5, 30.0], "elements": "Si O Si O Si O Si Si O O O Si O Si O O O Si O O O O Si O Si O O O O Si O O O O O O Si Si Si Si Si O O O O O Si O O O O O O O O O Si O O O Si Si O O O Si O Si O O Si Si O O Hf Hf O O Hf O Hf O O O O Hf Hf O Hf O Hf O O Hf O O O O O Hf O Hf O O O O Hf O O O O Hf O O Hf O O Hf Hf O O Hf O Hf Hf O Hf O O O Hf O O O Hf O O O O O O Hf Hf O V V O Sc O O O O O Sc O O V O O O O V O O O V V O O O", "tags": "01010000111111011111110110011001001011101000011110000010000101001101001012122112212112211222111221112121111122121111221112221212122122122212122211111111111111111111111111", "positions_angstrom": [[3.743, 9.258, 7.455], [2.82, 2.94, 13.425], [0.996, 9.025, 6.613], [3.456, 2.137, 11.004], [5.669, 6.847, 7.621], [3.729, 0.395, 7.668], [1.188, 6.043, 6.294], [9.689, 3.949, 6.062], [8.622, 8.464, 13.701], [0.083, 9.803, 13.003], [7.086, 3.187, 12.68], [8.735, 1.377, 9.554], [1.668, 7.034, 9.987], [1.868, 5.5, 10.474], [6.398, 7.084, 9.046], [2.323, 9.839, 18.443], [3.333, 0.366, 12.973], [4.144, 6.968, 17.15], [0.471, 4.72, 10.067], [9.424, 0.398, 10.702], [8.688, 6.59, 18.828], [2.59, 5.57, 14.394], [3.985, 4.706, 6.415], [10.306, 4.374, 16.745], [2.198, 3.981, 14.516], [5.349, 4.508, 5.49], [6.988, 3.467, 7.323], [8.3, 2.743, 10.356], [1.174, 1.348, 11.859], [10.188, 5.199, 8.728], [9.614, 4.097, 7.69], [6.046, 8.924, 13.192], [8.946, 6.193, 9.013], [3.477, 3.138, 6.654], [1.952, 5.734, 12.056], [4.702, 2.614, 8.735], [2.665, 1.737, 12.342], [10.224, 8.621, 14.081], [4.165, 3.281, 10.116], [4.295, 1.884, 7.351], [7.14, 3.632, 11.101], [2.595, 9.152, 6.306], [4.532, 5.652, 7.666], [8.241, 4.316, 5.357], [0.747, 9.041, 8.224], [3.129, 4.557, 10.0], [2.042, 6.677, 13.359], [7.717, 7.598, 11.148], [4.679, 9.813, 15.17], [8.18, 1.117, 6.319], [0.695, 7.567, 5.947], [9.844, 1.242, 8.328], [0.072, 10.287, 6.125], [0.232, 5.026, 5.476], [6.527, 6.135, 13.473], [2.716, 5.594, 5.89], [6.854, 4.629, 6.172], [5.634, 1.477, 6.538], [7.288, 1.22, 8.73], [5.573, 3.62, 10.777], [9.772, 1.103, 6.677], [9.838, 3.814, 15.327], [5.046, 8.304, 7.118], [3.22, 8.6, 8.848], [7.504, 5.153, 10.788], [7.65, 6.516, 9.937], [6.85, 6.189, 6.682], [1.709, 8.548, 9.461], [0.929, 5.877, 7.905], [10.278, 2.436, 5.878], [0.302, 0.015, 11.541], [7.044, 1.832, 7.234], [10.203, 8.801, 15.726], [3.024, 2.679, 22.43], [6.942, 5.583, 15.401], [1.776, 6.17, 24.016], [5.879, 4.425, 24.44], [1.999, 9.848, 15.08], [5.608, 9.295, 19.663], [0.629, 4.421, 24.442], [1.776, 2.673, 24.016], [1.632, 1.05, 20.298], [8.274, 2.672, 22.43], [4.62, 7.768, 18.523], [3.572, 1.42, 16.579], [9.687, 7.921, 22.912], [7.026, 2.673, 24.016], [0.804, 6.611, 17.815], [3.146, 1.306, 18.615], [0.631, 7.921, 24.436], [4.438, 7.925, 22.912], [5.553, 9.674, 22.626], [6.951, 4.094, 16.644], [1.643, 4.574, 17.558], [3.039, 7.986, 13.341], [0.631, 0.923, 24.439], [8.273, 6.176, 22.429], [9.494, 0.933, 20.789], [9.998, 9.058, 18.52], [8.619, 9.455, 20.13], [3.072, 4.426, 24.388], [7.595, 6.023, 20.395], [0.302, 6.169, 22.626], [7.334, 9.293, 15.838], [6.974, 7.977, 20.595], [4.236, 8.131, 20.846], [8.633, 8.222, 17.205], [9.68, 7.878, 20.876], [0.304, 2.673, 22.626], [3.022, 9.672, 22.428], [8.56, 4.353, 14.446], [9.688, 4.421, 22.913], [9.458, 4.767, 20.722], [9.114, 2.537, 18.922], [0.396, 2.634, 19.899], [9.117, 2.317, 15.55], [8.323, 0.926, 24.388], [1.774, 9.671, 24.013], [2.309, 9.608, 20.457], [6.956, 0.324, 20.362], [4.305, 4.706, 20.765], [9.688, 0.924, 22.912], [5.88, 0.923, 24.441], [7.024, 6.174, 24.015], [7.749, 2.173, 20.407], [3.073, 7.923, 24.386], [3.521, 6.443, 20.0], [3.072, 0.925, 24.381], [5.327, 6.483, 16.205], [8.32, 4.424, 24.384], [4.438, 4.424, 22.913], [1.804, 7.55, 20.178], [8.323, 7.924, 24.388], [8.272, 9.675, 22.43], [0.083, 6.399, 19.68], [5.552, 2.674, 22.627], [3.023, 6.174, 22.429], [5.881, 7.926, 24.439], [6.807, 4.065, 20.778], [0.3, 9.672, 22.626], [1.278, 4.646, 19.649], [4.44, 0.923, 22.91], [7.026, 9.674, 24.017], [5.552, 6.175, 22.625], [7.343, 9.528, 14.181], [3.261, 9.56, 14.138], [5.959, 5.536, 18.98], [1.328, 8.575, 17.146], [4.09, 3.082, 18.87], [5.032, 7.014, 11.483], [8.325, 6.684, 16.068], [5.061, 0.021, 18.033], [6.497, 2.574, 18.883], [7.742, 2.523, 17.191], [2.596, 3.746, 16.045], [9.498, 2.279, 12.847], [4.991, 0.542, 16.413], [2.974, 7.785, 16.424], [3.364, 5.75, 18.036], [1.261, 9.515, 10.68], [7.676, 0.658, 13.817], [5.472, 3.995, 19.48], [6.324, 1.486, 16.08], [0.577, 7.288, 13.736], [7.396, 9.175, 18.479], [6.335, 7.356, 12.307], [8.254, 2.426, 13.758], [1.466, 2.531, 18.244], [0.598, 3.822, 14.321], [4.064, 0.211, 20.306]]}, "run_times": ["melt and quench of 2 cells with the learned potential PET-MAD, 64 runs (170 atoms): 3,135 to 6,532 s each on 4 vCPUs (AMD EPYC).", "r²SCAN relaxation, 127 runs (170 atoms): 95 to 1,466 s each on 16 vCPUs (AMD EPYC, Intel Xeon).", "HSE06 single point, 4 runs (170 atoms): 606 to 835 s each on 16 vCPUs (AMD EPYC)."]}